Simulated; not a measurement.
{"material": "amorphous Ni₆₀Nb₃₁Mo₉", "nominal_atomic_percent": {"Mo": 9.0, "Nb": 31.0, "Ni": 60.0}, "how_its_cells_were_made": "The learned potential PET-MAD-S 1.6 cooled 6 melts of about 100 atoms (starting temperature 1800 to 2300 K) at 14 to 18 K/ps, with its pressure corrected to DFT's, to 45% of their starting temperature, and then to 300 K in a few ps. VASP, in r²SCAN at one k-point, without spin, then relaxed each glass's atoms and volume at 0 K. So fast a quench leaves more disorder than a real glass has, and the composition may really crystallise or unmix.", "cell": "Number 1 of 6. One cell's values scatter about the glass's.", "atoms_in_the_cell": {"Mo": 9, "Nb": 30, "Ni": 59}, "structure": {"method": "A learned potential's quench, relaxed in r²SCAN by VASP.", "cubic_cell_side_angstrom": 10.931, "positions_angstrom": {"Mo": [[5.76, 5.24, 3.08], [2.97, 8.17, 2.4], [4.16, 1.46, 10.17], [0.2, 5.98, 2.88], [10.12, 6.83, 5.46], [1.72, 4.9, 9.59], [9.92, 2.72, 6.85], [8.58, 5.38, 3.44], [2.66, 8.46, 10.48]], "Nb": [[9.99, 8.66, 8.06], [4.76, 6.84, 1.08], [5.45, 6.13, 8.08], [6.92, 3.19, 2.03], [7.17, 8.6, 0.36], [1.47, 8.39, 4.38], [4.55, 2.78, 3.72], [6.91, 1.14, 4.5], [9.26, 8.44, 3.7], [4.14, 10.03, 8.39], [0.29, 1.0, 5.26], [6.94, 10.49, 7.2], [8.19, 1.71, 9.07], [3.84, 3.86, 0.85], [10.91, 5.48, 7.54], [4.85, 3.13, 6.6], [0.37, 8.07, 1.28], [10.67, 0.93, 0.39], [9.55, 3.46, 1.73], [2.96, 5.54, 3.21], [10.46, 3.24, 9.57], [0.36, 0.7, 8.41], [7.39, 0.64, 0.85], [0.27, 3.93, 4.46], [1.09, 3.78, 1.2], [2.58, 0.2, 3.43], [7.04, 6.85, 5.38], [1.61, 3.18, 7.29], [10.02, 5.69, 10.61], [4.31, 10.2, 0.75]], "Ni": [[6.4, 9.39, 4.81], [2.77, 1.68, 5.48], [6.8, 3.67, 4.68], [3.42, 7.27, 5.78], [0.78, 7.26, 9.46], [3.75, 6.09, 9.87], [5.34, 8.42, 6.78], [5.71, 4.85, 10.51], [3.92, 9.35, 4.72], [5.17, 8.17, 9.72], [8.91, 10.74, 4.76], [8.93, 4.7, 5.82], [9.03, 7.1, 1.6], [4.88, 7.33, 3.97], [7.27, 8.46, 8.55], [2.22, 0.02, 10.05], [0.16, 9.63, 10.23], [5.03, 0.09, 3.47], [3.9, 3.7, 8.93], [1.24, 7.65, 6.89], [3.08, 1.29, 7.87], [5.01, 1.54, 1.61], [8.78, 10.34, 9.67], [1.58, 9.42, 8.3], [2.46, 1.52, 1.19], [1.92, 2.43, 9.86], [2.85, 4.02, 5.27], [2.01, 6.21, 0.78], [5.63, 1.4, 8.17], [6.26, 10.48, 9.78], [6.38, 3.64, 8.65], [9.37, 9.77, 1.18], [7.26, 5.73, 1.14], [0.35, 1.68, 2.75], [1.63, 10.21, 1.31], [8.44, 8.79, 6.14], [0.01, 10.25, 3.16], [6.85, 4.77, 6.72], [8.6, 4.43, 8.32], [9.33, 8.0, 10.31], [7.03, 7.45, 2.85], [5.41, 9.0, 2.44], [4.85, 5.33, 5.43], [9.03, 0.95, 2.63], [2.22, 10.38, 6.19], [8.98, 2.69, 4.3], [6.19, 2.45, 10.61], [7.46, 2.33, 6.67], [4.74, 0.34, 6.0], [2.26, 2.85, 3.27], [8.04, 3.97, 10.61], [8.44, 6.64, 7.48], [3.28, 7.67, 8.13], [7.51, 6.34, 9.78], [10.81, 9.54, 5.89], [2.99, 5.38, 7.29], [7.48, 10.02, 2.76], [9.25, 0.19, 7.07], [1.51, 5.93, 5.32]]}}, "density": {"method": "The volume that VASP's r²SCAN gave after the learned potential's quench.", "known_error": "Against 31 measured amorphous metals it was 3% high on average, and its root-mean-square error in a change was 9%.", "g_per_cm3": 9.04}, "resistivity": {"method": "Calculated by the Kubo–Greenwood formula, in r²SCAN without spin, by our plane-wave PAW DFT code, at 500 eV on a shifted 3×3×3 mesh. The formula's delta function is broadened to a half-width of 0.1 eV at 1/e of its height. The conductivity is averaged over the axes. The structure is VASP's relaxed one, with no thermal motion, so the temperature enters only by the Fermi function. Spin–orbit coupling, localisation beyond the cell, and a real sample's impurities, voids and surfaces are left out.", "known_error": "It narrowly missed our bar on 93 measured amorphous metals with under 40% of Mn, Fe and Co. It was about 10% low on average, and the root-mean-square error of the logarithm was 26% (32% among films), against 53% for one constant. By a split made afterwards, the 71 that are based on transition metals give 21% against 28%, with 83% of clearly different pairs in the right order, where our bar is 85%. All ten that measure over 300 µΩ cm came out at 0.4 to 0.7 of that. Only one of the 93 held nitrogen, and none was a boride or phosphide of an early transition metal.", "at_300_k_microohm_cm": 133.0, "at_other_broadenings_microohm_cm": {"0.05 eV": 142.0, "0.2 eV": 129.0, "0.4 eV": 129.0}, "notes_on_the_results": {"cautions": ["Among the checked alloys that were calculated at 100 to 200 µΩ cm, one constant did as well as this method (22%), so a small difference from another such alloy may not be real."]}}, "density_of_states": {"method": "Our sums over the same levels, in r²SCAN without spin, by our plane-wave PAW DFT code, each broadened by exp(−x²/s²) with s = 0.15 eV, and counting both spins.", "known_error": "It wasn't checked against measurements. A measured Sommerfeld coefficient is larger than the bare one, by the electrons' coupling to vibrations and spins.", "at_the_fermi_level_per_ev_and_atom": 0.88}, "run_times": ["r²SCAN ground state and Kubo–Greenwood sums in our DFT code (98 atoms): 273 s on 16 vCPUs (AMD EPYC)."]}